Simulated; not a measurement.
{"formula": "RaAg2GeS4", "space_group": "I-42m", "property": "orbital make-up of the electronic states", "method": {"name": "r²SCAN, with Löwdin's projections of the states", "program": "our DFT code", "known_error": "In our tests on 61 crystals, our DFT code and VASP agreed within 0.05 eV on a centre and 1 point on a share nine times in ten, but another choice of orbitals often changes a share by 10 to 60% of itself, and typically moves a centre by 0.1 eV, or by 0.3 for an early metal's d and 0.7 for a metal's p."}, "notes": ["Our DFT code projects the states on free atoms' orbitals, made orthogonal by Löwdin's method, and our own script averages over energy, so counts and shares are approximate.", "A shell's centre is the mean energy of the middle 80% of its filled states, over all its element's atoms, and its marks are the means around their 10% and 90% points. Its count includes its share of the bonds, so a formally empty shell has one too.", "Energies are from the valence-band top, and states are counted down to −12 eV, or −17 for Ge 4s, Ge 4p and S 3p. A shell may have gaps between its marks, so its centre is a mean and needn't be a level. Weight in a distant band can pull a mark far out, and the centre too.", "The shares of the highest filled and the lowest empty state are means over any states that are degenerate with them. Those within 0.3 eV can differ, since a flatter band nearby can outweigh that state.", "The empty d shell of Ra is projected on for the shares, and not for the counts.", "The d shell of Ra is wide enough to take in part of the neighbours' states, so its weight in the filled states can be too high.", "The values leave out spin–orbit coupling.", "The remaining notes are on the crystal's structure and ground state.", "Nearly all the compounds of Ra from which the hull is built are copies of like elements' compounds, so a missing competing phase is likelier than usual.", "r²SCAN puts Cu's and Ag's filled d levels too high, so such a compound's gap is typically 0.6 to 1.1 eV too narrow, and can close."], "caution": "Some of these results are doubtful; see the notes after them.", "structure": {"cell": {"a": 6.841, "c": 8.367}, "sites": [["Ag", "4d", 0, 0.5, 0.25], ["Ra", "2a", 0, 0, 0], ["Ge", "2b", 0, 0, 0.5], ["S", "8i", 0.1874, 0.1874, 0.3467]], "relaxed_in": "r²SCAN", "starting_structure": "a calculated one, made by putting other elements into a structure from the Materials Project or the Crystallography Open Database, with its cell estimated from like compounds, by learned potentials and a fit to DFT's volumes"}, "values": {"filled_shells": {"Ag 4d": {"electrons_per_atom": 9.9, "centre_eV": -3.64, "lower_mark_eV": -4.8, "upper_mark_eV": -2.0}, "Ge 4s": {"electrons_per_atom": 1.2, "centre_eV": -10.89, "lower_mark_eV": -14.8, "upper_mark_eV": -7.4}, "Ge 4p": {"electrons_per_atom": 2.2, "centre_eV": null, "lower_mark_eV": null, "upper_mark_eV": -3.0}, "S 3p": {"electrons_per_atom": 4.9, "centre_eV": -3.18, "lower_mark_eV": -5.8, "upper_mark_eV": -1.2}}, "shares_within_0.3_eV_of_the_valence_band_top_percent": {"S 3p": 68, "Ag 4d": 27, "Ge 4p": 1, "the rest": 3}, "shares_within_0.3_eV_of_the_conduction_band_bottom_percent": {"S 3p": 10, "Ge 4s": 8, "Ra 6d": 3, "Ag 4d": 1, "the rest": 79}, "shares_of_the_highest_filled_state_percent": {"S 3p": 71, "Ag 4d": 27, "the rest": 2}, "shares_of_the_lowest_empty_state_percent": {"Ge 4s": 7, "S 3p": 4, "Ra 6d": 3, "Ag 4d": 1, "the rest": 85}}, "ground_state": {"method": "r²SCAN", "program": "our DFT code", "energy_above_hull_meV_per_atom": 0, "magnetic_order": "none"}, "notes_on_the_results": {"notes": ["Part of Ge 4p lies far down, among the s bands, which pull its lower mark down to −13.3 eV, and can pull its centre too, which comes out at −7.22 eV, so neither is given as a value.", "The rest of the states lies in shells that aren't named, such as most elements' outer s, or in no orbital, as between the atoms. At the conduction-band bottom it is so large that the named shells are a poor description. Most metals' empty p shells aren't projected on, so their neighbours' counts and shares take in part of that weight."]}, "run_times": {"this_property": ["Our DFT code, r²SCAN single point with density of states, 2 runs (8 atoms, 5×5×5 k-mesh, 12×12×12 k-mesh for the density of states): 13 to 36 s each on 16 vCPUs.", "Of these, the runs added for the analysis of the shells (methods run: r²SCAN) used 9.6 vCPU-minutes.", "Of these, the runs added for the analysis of the band edges (methods run: r²SCAN) used 3.5 vCPU-minutes.", "A calculation may also rest on runs that weren't added for it."]}}